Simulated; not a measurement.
{"formula": "Y3RuIr2In2Sn", "space_group": "Amm2", "property": "Mössbauer parameters", "of": {"nucleus": "193Ir"}, "method": {"name": "r²SCAN", "program": "dft", "known_error": "These runs use's own PAW data, which differ from the ground state's."}, "notes": ["Spin–orbit coupling is left out, which can move the gradients at and beside Ir, In and Sn. In our tests it moved some heavy elements' by next to nothing, and Bi's in Bi₂Se₃ by over half."], "values": {"sites": {"Ir": {"isomer_shift_mm_per_s": 1.29, "quadrupole_splitting_mm_per_s": 4.69, "Vzz_1e21_V_per_m2": 30.0, "asymmetry": 0.28, "Vzz_axis": "along a"}}}, "structure": {"cell": {"a": 3.894, "b": 13.029, "c": 7.501}, "sites": [["Y", "2a", 0, 0, 0], ["Y", "4d", 0, 0.2035, 0.3853], ["Ru", "2a", 0, 0, 0.5781], ["Ir", "4e", 0.5, 0.1661, 0.0923], ["In", "4e", 0.5, 0.1277, 0.7192], ["Sn", "2b", 0.5, 0, 0.3328]], "relaxed_in": "r²SCAN", "starting_structure": "a calculated one from the Open Quantum Materials Database"}, "ground_state": {"method": "r²SCAN", "program": "dft", "energy_above_hull_meV_per_atom": 19, "magnetic_order": "none"}, "notes_on_the_results": {"notes": ["The parameters are for atoms at rest. Velocities are for the γ ray of 73 keV. The splitting has the sign of eQVzz, for the ground level's tabulated quadrupole moment Q of +751 mb (Stone, IAEA, INDC(NDS)-0833, 2021).", "By Löwdin's projections in the DFT code, Ir's d orbitals hold 8.24 electrons, and dxy + dx²−y² − (dxz + dyz)/2 − dz² is −0.05, with z along the axis of Vzz. These counts move charge from anions to cations, so they compare only between sites with like neighbours, and to about 0.03 electron. A positive imbalance makes Vzz more positive, but uneven p orbitals, which aren't counted, often outweigh it.", "The isomer shift is against Ir metal, from the density at the nucleus by a straight line that is fitted to the measured shifts of 7 sites. So few sites make the known error itself unsure, and five of them are complex ions, which we calculated in salts of our own choice."]}, "run_times": {"this_property": ["r²SCAN single point with electric field gradients (9 atoms, 2,112 k-points): 4.5 min on 4 vCPUs (Intel Xeon).", "r²SCAN single point with electric field gradients on a coarser k-mesh as a check (9 atoms, 1,040 k-points): 1.7 min on 4 vCPUs (Intel Xeon).", "r²SCAN single point (9 atoms, 480 k-points): 53 s on 4 vCPUs (AMD EPYC).", "Together these used 28 vCPU-minutes."]}}